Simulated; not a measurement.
{"formula": "Cs2YGaBr6", "space_group": "P2_1/c", "property": "orbital make-up of the electronic states", "method": {"name": "r²SCAN+rVV10, with Löwdin's projections of the states", "program": "our DFT code", "known_error": "In our tests on 61 crystals, our DFT code and VASP agreed within 0.05 eV on a centre and 1 point on a share nine times in ten, but another choice of orbitals often changes a share by 10 to 60% of itself, and typically moves a centre by 0.1 eV, or by 0.3 for an early metal's d and 0.7 for a metal's p."}, "notes": ["Our DFT code projects the states on free atoms' orbitals, made orthogonal by Löwdin's method, and our own script averages over energy, so counts and shares are approximate.", "A shell's centre is the mean energy of the middle 80% of its filled states, over all its element's atoms, and its marks are the means around their 10% and 90% points. Its count includes its share of the bonds, so a formally empty shell has one too.", "Energies are from the valence-band top, and states are counted down to −17 eV. A shell may have gaps between its marks, so its centre is a mean and needn't be a level. Weight in a distant band can pull a mark far out, and the centre too.", "The shares of the highest filled and the lowest empty state are means over any states that are degenerate with them. Those within 0.3 eV can differ, since a flatter band nearby can outweigh that state.", "The rest of the states lies in shells that aren't named, such as most elements' outer s, or in no orbital, as between the atoms. Most metals' empty p shells aren't projected on, so their neighbours' counts and shares take in part of that weight.", "The empty d shell of Cs isn't projected on, so the other atoms' shares take in part of that weight.", "The d shell of Y is wide enough to take in part of the neighbours' states, so its weight in the filled states can be too high.", "These states are calculated without spin–orbit coupling, which would split Br 4p and Cs 5p.", "The remaining notes are on the crystal's structure and ground state.", "The gap of a halide in r²SCAN+rVV10 is typically 25 to 35% too narrow, by our tests."], "values": {"filled_shells": {"Cs 5p": {"electrons_per_atom": 6.0, "centre_eV": -7.55, "lower_mark_eV": -7.6, "upper_mark_eV": -7.5}, "Y 4d": {"electrons_per_atom": 1.7, "centre_eV": null, "lower_mark_eV": null, "upper_mark_eV": -1.7}, "Ga 4s": {"electrons_per_atom": 1.9, "centre_eV": -2.83, "lower_mark_eV": -5.0, "upper_mark_eV": -0.2}, "Ga 4p": {"electrons_per_atom": 1.0, "centre_eV": null, "lower_mark_eV": null, "upper_mark_eV": -2.2}, "Br 4p": {"electrons_per_atom": 5.5, "centre_eV": -2.16, "lower_mark_eV": -3.3, "upper_mark_eV": -1.4}}, "shares_within_0.3_eV_of_the_valence_band_top_percent": {"Br 4p": 51, "Ga 4s": 42, "Y 4d": 4, "the rest": 4}, "shares_within_0.3_eV_of_the_conduction_band_bottom_percent": {"Y 4d": 64, "Ga 4p": 18, "Br 4p": 6, "the rest": 11}, "shares_of_the_highest_filled_state_percent": {"Br 4p": 54, "Ga 4s": 43, "the rest": 3}, "shares_of_the_lowest_empty_state_percent": {"Y 4d": 57, "Ga 4p": 30, "Br 4p": 3, "the rest": 10}}, "structure": {"cell": {"a": 7.981, "b": 8.085, "c": 13.947, "beta": 124.41}, "sites": [["Cs", "4e", 0.2627, 0.0454, 0.7504], ["Y", "2a", 0, 0, 0], ["Ga", "2d", 0.5, 0, 0.5], ["Br", "4e", 0.1885, -0.0026, 0.2398], ["Br", "4e", 0.2179, 0.7169, 0.0221], ["Br", "4e", 0.311, 0.1971, 0.0281]], "relaxed_in": "r²SCAN+rVV10", "starting_structure": "a calculated one from the Alexandria database"}, "ground_state": {"method": "r²SCAN+rVV10", "program": "our DFT code", "energy_above_hull_meV_per_atom": 53, "magnetic_order": "none"}, "notes_on_the_results": {"notes": ["Part of Y 4d lies far down, among the s bands, which pull its lower mark down to −13.8 eV, and can pull its centre too, which comes out at −3.76 eV, so neither is given as a value.", "Part of Ga 4p lies far down, among the s bands, which pull its lower mark down to −14.3 eV, and can pull its centre too, which comes out at −5.02 eV, so neither is given as a value.", "The highest energy at which Cs 5p holds most of the states is −7.47 eV, and the next band begins 2.25 eV above that."]}, "run_times": {"this_property": ["Our DFT code, r²SCAN+rVV10 single point with density of states (20 atoms, 36 k-points, 245-point k-mesh for the density of states): 68 s on 16 vCPUs (Intel Xeon)."]}}